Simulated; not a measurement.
{"formula": "CaCo2Ge2", "space_group": "P4/nmm", "property": "magnetic ground state among collinear orders", "method": {"name": "r²SCAN", "program": "dft", "known_error": "On metals of V to Ni other than oxides and halides in our tests, it told rightly whether a magnet has a net moment or is an antiferromagnet in 82 of 96, made strong magnets' net moments 14% too large on average, and gave moments to 13 of 22 that have no magnetic order. Its competing phases and elements may have used any of our builds. Put on one zero, their energies agreed within 0.13 meV per atom in nine of ten, but about one magnetic run in fifty ended in another state."}, "notes": ["The moments are spins alone, and a site's is that within a sphere whose radius is about 0.4 of its atom's shortest bond.", "A label such as Co1 counts that element's sites, in the structure's order.", "r²SCAN puts the magnetic metals Cr, Fe and Co too low in energy beside many of their compounds, so one that has been made can seem unstable, most of all where that element is among its competing phases.", "Plain r²SCAN's moments in the antiferromagnetic metals that we tested were about right where the measured ones are large, but 1 to 2 μB too high where those are about 2 μB or less. Plain r²SCAN also gives moments, small or large, to many metals that have no magnetic order."], "caution": "Some of these results are doubtful; see the notes after them.", "values": {"magnetic_order": "antiferromagnetic", "kind_of_order_is_decided_in_this_method": true, "net_moment_μB_per_formula_unit": 0.0, "site_moments_μB": {"Co1": [1.3, -1.3]}, "list_of_orders": [{"order": "the ground state's order (spins opposed in half of the Co1–Co1 pairs at 2.85 Å)", "energy_meV_per_magnetic_atom": -8.7}, {"order": "spins opposed in half of the Co1–Co1 pairs at 2.85 Å, half of the Co2–Co2 pairs at 3.78 Å and 3/4 of the Co1–Co2 pairs at 6.42 Å (0.5 μB on Co)", "energy_meV_per_magnetic_atom": -7.0}, {"order": "spins opposed in all of the Co1–Co1 pairs at 2.85 Å (0.7 μB on only half of the Co)", "energy_meV_per_magnetic_atom": -5.1}, {"order": "no moments", "energy_meV_per_magnetic_atom": 0}]}, "structure": {"origin_choice": 2, "cell": {"a": 4.072, "c": 9.679}, "sites": [["Ca", "2c", 0.25, 0.25, 0.2494], ["Co", "2a", 0.75, 0.25, 0], ["Co", "2c", 0.25, 0.25, 0.6252], ["Ge", "2b", 0.75, 0.25, 0.5], ["Ge", "2c", 0.25, 0.25, 0.8716]], "relaxed_in": "r²SCAN", "starting_structure": "a calculated one from the Alexandria database"}, "ground_state": {"method": "r²SCAN", "program": "dft", "energy_above_hull_meV_per_atom": 100}, "notes_on_the_results": {"notes": ["By their coarse meshes of k-points, the list's energies can be several meV off.", "The crystal lies 100 meV per atom above another structure of this formula, one from the Materials Project in space group I4/mmm.", "Spins are opposed in half of the Co1–Co1 pairs at 2.88 Å and in all at 4.07 Å. The spins form alternating (111) layers, 2.8 Å apart.", "This is the lowest state found from 11 collinear starts. The list's distances and energies, per magnetic atom, are from rougher runs with fewer k-points, on the structure relaxed from parallel spins. With the two compared states relaxed and with the full k-points, this state lies 25 meV per magnetic atom below the state without moments. The atoms that count as magnetic here are half of the Co.", "In its magnetic order, a distortion strains the crystal by up to 0.2%, which is averaged out in the structure that is given."]}}